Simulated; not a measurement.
{"material": "amorphous Si₆₃H₂₇C₁₀ at 2.323 g/cm³", "family": "covalent amorphous films", "design": {"base": "Si", "second": "C", "second_percent": 10, "third": "H", "third_percent": 27, "fourth": null, "fourth_percent": 0, "packing": 104}, "nominal_atomic_percent": {"C": 10.0, "H": 27.0, "Si": 63.0}, "method": "Learned potentials (NEPs) cooled 6 melts of about 123 atoms (starting temperature 2700 to 3400 K) at 6.6 to 25 K/ps, at the design's density. Of several coolings of each, the amorphous one of lowest energy was annealed by the learned potential PET-MAD. The amorphous ones were 6 from NEP89. r²SCAN+rVV10 then relaxed each glass's atoms at 0 K. Springs hindered gas molecules from forming while it was hot, and where there is Si they also hinder any O from bonding to C or H. The density is an input. So fast a quench leaves far more dangling bonds than a real film has, and the composition may really crystallise or unmix. VASP then calculated the cells in r²SCAN+rVV10 at one k-point, without spin. A cell counts as relaxed if no force is over 0.15 eV/Å. A learned potential proposes how the ions follow a strain or a field, and directions in which it slides are pinned. That can leave one cell's modulus a fifth too high. The moduli are Voigt's averages, an upper bound. Neighbours are counted within 0.4 Å of the sum of their covalent radii but not across four-membered rings, and their means are over the atoms other than hydrogen. The mean bond length averages each kind of bond's median, and leaves out bonds to hydrogen. The formation energy is from the elements' crystals and molecules, whose runs had their own cutoff and k-meshes, with no correction. The electrons' responses are plain r²SCAN's. The spectrum is of independent electrons on a finer mesh, with the empty bands raised by HSE06's shift. The index is at 633 nm, from ε∞ in a finite field, with that spectrum's dispersion. A defect's absorption can pull a cell's index below √ε∞.", "check_against_measurements": {"summary": "Against measurements on deposited films, at their measured densities, this method's mean error, and its root-mean-square error in a change, were: Young's modulus 15% high and 31% (9 cases, and 4 with no value); index 31% high and 76% (10 cases, and 7 with no value); dielectric constant κ 4% low and 23% (13 cases, and 1 with no value). Over amorphous materials of all sorts, they were 1% high and 2% for 50 bond lengths, and 1% high and 13% for 53 coordination numbers. The index did no better than predicting no change. No formation energy or thermal conductivity was compared.", "properties": {"Young's modulus": {"bar": "missed, with an error in a change of 31%, against a bar of 22% and 143% for predicting no change", "least_change_taken_as_resolved": "37%"}, "dielectric constant κ": {"bar": "missed, with an error in a change of 23%, against a bar of 15% and 40% for predicting no change", "least_change_taken_as_resolved": "27%"}, "mean bond length": {"bar": "missed, with an error in a change of 2.7% among films, against a bar of 2% and 22% for predicting no change", "least_change_taken_as_resolved": "4%"}, "mean coordination number": {"bar": "missed, with an error in a change of 13% (15% among films), against a bar of 10% and 69% for predicting no change", "least_change_taken_as_resolved": "17%"}}, "failed": {"refractive index": "an error in a change of 76%, against a bar of 3.5% and 18% for predicting no change"}}, "caution": "Some of these results are doubtful; see the notes after them.", "density_g_per_cm3": {"mean": 2.323, "standard_error": 0.0, "cells": 6}, "youngs_modulus_gpa": {"mean": 108.823, "standard_error": 2.278, "cells": 6}, "mean_coordination": {"mean": 4.026, "standard_error": 0.009, "cells": 6}, "mean_bond_length_angstrom": {"mean": 2.26, "standard_error": 0.003, "cells": 6}, "formation_energy_ev_per_atom": {"mean": 0.198, "standard_error": 0.005, "cells": 6}, "pressure_gpa": {"mean": 5.249, "standard_error": 0.131, "cells": 6}, "reuss_lower_bound_on_youngs_modulus_gpa": 105.822, "neighbours": {"C": {"C": {"number": 0.622, "median_distance_angstrom": 1.52}, "H": {"number": 1.703, "median_distance_angstrom": 1.094}, "Si": {"number": 1.649, "median_distance_angstrom": 1.886}}, "H": {"C": {"number": 0.63, "median_distance_angstrom": 1.094}, "Si": {"number": 0.38, "median_distance_angstrom": 1.491}}, "Si": {"C": {"number": 0.262, "median_distance_angstrom": 1.886}, "H": {"number": 0.163, "median_distance_angstrom": 1.491}, "Si": {"number": 3.609, "median_distance_angstrom": 2.334}}}, "notes_on_the_results": {"known_limit": "A later test found that the cells of amorphous Si₆₃H₂₇C₁₀ at 2.323 g/cm³ (a packing of 104) have partly unmixed. On average, Si is 90% of the atoms in a cell's richer half and 44% in the other, where a random mix would give about 70% and 56%. The means over the cells may therefore depend on their size, and needn't be a uniform film's. ", "remarks": ["Cell 2 gave no response to a field. Its ε∞ was very uneven or far too large, as a level in the gap can make it, and is left out.", "Cell 3 gave no response to a field. Its ε∞ was very uneven or far too large, as a level in the gap can make it, and is left out.", "Cell 4 gave no response to a field. The electrons didn't reach self-consistency.", "The cells together hold free molecules, which a real film might lose: 3 CH4.", "HSE06's highest filled and lowest empty levels at Γ, which may be a defect's, lie 0.67, 0.80, 0.54, 0.45 eV apart in the cells. It puts the six levels on each side of the gap 0.35 eV further apart, on average, than r²SCAN does."]}, "run_times": ["melt and quenches on learned NEPs in LAMMPS, and an anneal on PET-MAD-S 1.6, 6 runs (120 to 126 atoms): 5,907 to 6,972 s each on 4 vCPUs (AMD EPYC).", "r²SCAN+rVV10 relaxation in VASP, 6 runs (120 to 126 atoms): 700 to 1,447 s each on 16 vCPUs (AMD EPYC, Intel Xeon).", "r²SCAN response to a field in VASP, 3 runs (120 to 126 atoms): 1,119 to 2,568 s each on 16 vCPUs (AMD EPYC, Intel Xeon).", "r²SCAN+rVV10 force constants in VASP, 3 runs (120 to 126 atoms): 501 to 949 s each on 16 vCPUs (AMD EPYC, Intel Xeon).", "r²SCAN+rVV10 elastic constants in VASP, 6 runs (120 to 126 atoms): 840 to 1,413 s each on 16 vCPUs (AMD EPYC, Intel Xeon).", "HSE06 levels in VASP, 4 runs (120 to 126 atoms): 104 to 161 s each on 16 vCPUs (AMD EPYC).", "r²SCAN optical spectrum in VASP, 4 runs (120 to 126 atoms): 375 to 673 s each on 16 vCPUs (AMD EPYC).", "r²SCAN response to a field in VASP, with no result: 6,923 s on 16 vCPUs (AMD EPYC)."]}